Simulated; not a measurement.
{"formula": "Zr6NiZn5", "space_group": "Immm", "property": "electric field gradients and quadrupole couplings", "method": {"name": "r²SCAN", "program": "our DFT code", "known_error": "In our tests on 74 crystals, none a known magnet or with a U, 83 quadrupole couplings lay typically 10% from the measured ones, but small ones can be far off, and in four salts with nearly degenerate d orbitals Fe's Mössbauer splittings were mostly 1.6 to 3 times too large."}, "notes": ["The gradients are for atoms at rest. Vzz is the tensor's principal value of largest size. A coupling is the size of eQVzz/h, for the isotope's tabulated quadrupole moment Q (Stone, IAEA, INDC(NDS)-0833, 2021). A site's number counts its element's sites in the structure's order.", "The gradient at Ni is less sure than the known error says. In our repeats of gradients over 0.3 × 10²¹ V/m² that passed our other checks, our DFT code's and VASP's sizes differed by over a quarter at 17 of 48 sites of Ni and 12 of 44 of Ir, against 4% of all others.", "The gradients are those of the magnetic state, whose order, uneven filling of the orbitals or slight distortion can give a site a gradient or an asymmetry that the structure's symmetry forbids. Where it makes a site's atoms differ, the largest is given. An NQR line leaves out the hyperfine field of that order, which would split it.", "The remaining notes are on the crystal's structure and ground state.", "r²SCAN can give a metal moments that are too large, or that the real one lacks, and can choose the wrong order."], "caution": "Some of these results are doubtful; see the notes after them.", "structure": {"cell": {"a": 4.676, "b": 6.622, "c": 14.007}, "sites": [["Zr", "4g", 0, 0.244, 0], ["Zr", "8l", 0, 0.2533, 0.3362], ["Ni", "2b", 0, 0.5, 0.5], ["Zn", "2c", 0.5, 0.5, 0], ["Zn", "4i", 0, 0, 0.1706], ["Zn", "4j", 0.5, 0, 0.333]], "relaxed_in": "r²SCAN", "starting_structure": "a calculated one from the Alexandria database"}, "values": {"sites": {"Zr1": {"Vzz_1e21_V_per_m2": -2.17, "asymmetry": 0.01, "isotope": "91Zr", "quadrupole_coupling_size_MHz": 9.22, "highest_NQR_line_MHz": 2.77}, "Zr2": {"Vzz_1e21_V_per_m2": -0.93, "asymmetry": 0.77, "isotope": "91Zr", "quadrupole_coupling_size_MHz": 3.96, "highest_NQR_line_MHz": 1.09}, "Ni": {"Vzz_1e21_V_per_m2": 0.98, "asymmetry": 0.52, "isotope": "61Ni", "quadrupole_coupling_size_MHz": 3.82, "highest_NQR_line_MHz": 2.0}, "Zn1": {"Vzz_1e21_V_per_m2": -0.37, "asymmetry": 0.82, "Vzz_axis": "along c", "isotope": "67Zn", "quadrupole_coupling_size_MHz": 1.09, "highest_NQR_line_MHz": 0.296}, "Zn2": {"Vzz_1e21_V_per_m2": 0.46, "asymmetry": 0.02, "Vzz_axis": "along c", "isotope": "67Zn", "quadrupole_coupling_size_MHz": 1.37, "highest_NQR_line_MHz": 0.409}, "Zn3": {"Vzz_1e21_V_per_m2": 0.19, "asymmetry": 0.26, "Vzz_axis": "along a", "isotope": "67Zn", "quadrupole_coupling_size_MHz": 0.569, "highest_NQR_line_MHz": 0.168}}}, "ground_state": {"method": "r²SCAN", "program": "our DFT code", "energy_above_hull_meV_per_atom": 45, "magnetic_order": "ferromagnetic", "kind_of_order_is_decided_in_this_method": false}, "notes_on_the_results": {"notes": ["At Zr1, Zr2 and Ni, a coarser mesh of k-points may change the gradient by up to a quarter, or by 0.04 × 10²¹ V/m² where it is small.", "Where the asymmetry is near 1, Vzz's sign and axis say little.", "The remaining notes are on the crystal's structure and ground state.", "The magnetic order is undecided, since the lowest states are too close to rank with confidence."]}, "run_times": {"this_property": ["Our DFT code, r²SCAN single point with electric field gradients, 2 runs (12 atoms, spin-polarised): 35 s (432 k-points) and 63 s (960 k-points) on 16 vCPUs (AMD EPYC)."]}}